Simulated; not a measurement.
{"formula": "CuSbTe2", "space_group": "Pnma", "property": "orbital make-up of the electronic states", "method": {"name": "r²SCAN+rVV10, with Löwdin's projections of the states", "program": "our DFT code", "known_error": "In our tests on 61 crystals, our DFT code and VASP agreed within 0.05 eV on a centre and 1 point on a share nine times in ten, but another choice of orbitals often changes a share by 10 to 60% of itself, and typically moves a centre by 0.1 eV, or by 0.3 for an early metal's d and 0.7 for a metal's p."}, "notes": ["Our DFT code projects the states on free atoms' orbitals, made orthogonal by Löwdin's method, and our own script averages over energy, so counts and shares are approximate.", "A shell's centre is the mean energy of the middle 80% of its filled states, over all its element's atoms, and its marks are the means around their 10% and 90% points. Its count includes its share of the bonds, so a formally empty shell has one too.", "Energies are from the valence-band top, and states are counted down to −12 eV, or −17 for Sb 5s, Sb 5p, Te 5s and Te 5p. A shell may have gaps between its marks, so its centre is a mean and needn't be a level. Weight in a distant band can pull a mark far out, and the centre too.", "The shares of the highest filled and the lowest empty state are means over any states that are degenerate with them. Those within 0.3 eV can differ, since a flatter band nearby can outweigh that state.", "The rest of the states lies in shells that aren't named, such as most elements' outer s, or in no orbital, as between the atoms. Most metals' empty p shells aren't projected on, so their neighbours' counts and shares take in part of that weight.", "These states are calculated without spin–orbit coupling, which would split Sb 5p and Te 5p.", "The remaining notes are on the crystal's structure and ground state.", "r²SCAN+rVV10 puts Cu's and Ag's filled d levels too high, so such a compound's gap is typically 0.6 to 1.1 eV too narrow, and can close."], "caution": "The crystal's structure or ground state is in some doubt; see the notes after the results.", "values": {"filled_shells": {"Cu 3d": {"electrons_per_atom": 9.8, "centre_eV": -2.56, "lower_mark_eV": -3.7, "upper_mark_eV": -1.3}, "Sb 5s": {"electrons_per_atom": 1.9, "centre_eV": -9.28, "lower_mark_eV": -12.7, "upper_mark_eV": -3.2}, "Sb 5p": {"electrons_per_atom": 2.8, "centre_eV": -3.78, "lower_mark_eV": null, "upper_mark_eV": -1.4}, "Te 5s": {"electrons_per_atom": 1.8, "centre_eV": -11.65, "lower_mark_eV": -12.9, "upper_mark_eV": -7.1}, "Te 5p": {"electrons_per_atom": 4.4, "centre_eV": -3.21, "lower_mark_eV": -5.9, "upper_mark_eV": -0.8}}, "shares_within_0.3_eV_of_the_valence_band_top_percent": {"Te 5p": 62, "Cu 3d": 22, "Sb 5p": 6, "Sb 5s": 4, "Te 5s": 1, "the rest": 4}, "shares_within_0.3_eV_of_the_conduction_band_bottom_percent": {"Sb 5p": 43, "Te 5p": 35, "Te 5s": 6, "Sb 5s": 4, "Cu 3d": 4, "the rest": 8}, "shares_of_the_highest_filled_state_percent": {"Te 5p": 63, "Cu 3d": 21, "Sb 5s": 5, "Sb 5p": 5, "Te 5s": 1, "the rest": 5}, "shares_of_the_lowest_empty_state_percent": {"Sb 5p": 44, "Te 5p": 31, "Te 5s": 7, "Sb 5s": 5, "Cu 3d": 5, "the rest": 9}}, "structure": {"cell": {"a": 6.811, "b": 4.259, "c": 15.766}, "sites": [["Cu", "4c", 0.2373, 0.25, 0.1723], ["Sb", "4c", 0.2788, 0.25, 0.9442], ["Te", "4c", 0.1106, 0.25, 0.3253], ["Te", "4c", 0.3765, 0.25, 0.5979]], "relaxed_in": "r²SCAN+rVV10", "starting_structure": "a calculated one from the Alexandria database"}, "ground_state": {"method": "r²SCAN+rVV10", "program": "our DFT code", "energy_above_hull_meV_per_atom": 22, "magnetic_order": "none"}, "notes_on_the_results": {"notes": ["Part of Sb 5p lies far down, among the s bands, which pull its lower mark down to −8.8 eV, so that isn't given as a value.", "The remaining notes are on the crystal's structure and ground state.", "Learned potentials relaxed some other structures of this formula and put them higher, and DFT didn't calculate them, so one may still be lower."]}, "run_times": {"this_property": ["Our DFT code, r²SCAN+rVV10 single point with density of states (16 atoms, 105 k-points, 416-point k-mesh for the density of states): 54 s on 16 vCPUs (AMD EPYC)."]}}